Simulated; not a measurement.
{"formula": "Cd(N2H5)2(SO4)2", "space_group": "P-1", "property": "effective masses", "method": {"name": "r²SCAN+rVV10 without spin–orbit coupling or phonons, as the bare bands' conductivity masses, averaged over each edge's carriers at 300 K", "program": "The DFT code and BoltzTraP2 26.3.1", "known_error": "We have no test on bands as narrow as its holes', whose masses depend strongly on the functional, and whose real carriers often hop as small polarons, while in our tests the electrons' masses of 12 semiconductors were 8% off HSE06's."}, "notes": ["A carrier's mass is the harmonic mean over directions.", "The distance to the next band is the least at one k-point, among the states within 0.1 eV of the edge.", "Coordinates of k are in the reciprocal axes of the conventional cell.", "The remaining notes are on the crystal's structure and ground state.", "The gap in r²SCAN+rVV10 is typically 20 to 30% too narrow, by our tests."], "caution": "The crystal's structure or ground state is in some doubt; see the notes after the results.", "values": {"electron_mass_mₑ": 0.8, "electron_masses_by_direction_mₑ": {"at 20° from [110]": 0.6, "at 7° from c": 0.7, "at 16° from [1−10]": 1.6}, "electron_density_of_states_mass_mₑ": 0.87, "effective_density_of_conduction_states_at_300_K_per_cm3": 2e+19, "conduction_bottom_at": "Γ", "distance_to_the_next_conduction_band_eV": 1.98, "hole_mass_mₑ": 3.1, "hole_masses_by_direction_mₑ": {"at 21° from the normal to the ab plane": 1.5, "at 15° from the normal to the ac plane": 4.7, "at 8° from a": 10}, "hole_density_of_states_mass_mₑ": 4.4, "effective_density_of_valence_states_at_300_K_per_cm3": 2.4e+20, "valence_top_at": "zone-boundary point k = (0, 0.5, −0.5)", "distance_to_the_next_valence_band_eV": 0.16}, "structure": {"cell": {"a": 5.494, "b": 5.816, "c": 7.297, "alpha": 92.7, "beta": 103.32, "gamma": 99.73}, "sites": [["Cd", "1a", 0, 0, 0], ["N", "2i", 0.0792, 0.8178, 0.275], ["N", "2i", 0.2775, 0.6817, 0.2857], ["H", "2i", 0.08, 0.2954, 0.7113], ["H", "2i", 0.1368, 0.9282, 0.3962], ["H", "2i", 0.2332, 0.5628, 0.1694], ["H", "2i", 0.3029, 0.5975, 0.4096], ["H", "2i", 0.4439, 0.7973, 0.286], ["S", "2i", 0.3535, 0.731, 0.7774], ["O", "2i", 0.1523, 0.6935, 0.8852], ["O", "2i", 0.3091, 0.5236, 0.6391], ["O", "2i", 0.3346, 0.944, 0.6754], ["O", "2i", 0.3935, 0.2482, 0.0908]], "relaxed_in": "r²SCAN+rVV10", "starting_structure": "a measured one from the Crystallography Open Database"}, "ground_state": {"method": "r²SCAN+rVV10", "program": "dft", "energy_above_hull_meV_per_atom": 98, "magnetic_order": "none"}, "notes_on_the_results": {"notes": ["The remaining notes are on the crystal's structure and ground state.", "Learned potentials relaxed some other structures of this formula and put them higher, and DFT didn't calculate them, so one may still be lower."]}, "run_times": {"this_property": ["r²SCAN+rVV10 single point with band energies, 5 runs (25 atoms, 48 k-points): from 11 s (bands at 263 k-points) to 19 s (bands at 320 k-points) on 16 vCPUs (AMD EPYC), summing to 73 s.", "BoltzTraP2, band interpolation and Boltzmann transport (25 atoms, 5 bands, 667 irreducible k-points): 14 s on 4 vCPUs (Intel Xeon).", "Together these used 20 vCPU-minutes."]}}